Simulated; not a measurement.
{"series": "Impurities in place of the oxide's cation at interface 1, in a stack of amorphous Al₂O₃ between W(110) electrodes with 6.2 more O per nm², by the element", "what_changes": "the element", "about": "These values are gathered from the members' own records, and the series may have further members that aren't given here. A pair of members is compared in the methods that have both. The methods disagree on it if two put it in opposite orders, each by more than any stated margin, and it's otherwise too close to tell if one is within that margin. Signs are counted likewise. A percentage is null where the mean size is within the margin. Agreement between methods doesn't show that they're right.", "quantities": [{"quantity": "the formation energy at the electrode's Fermi level, with atoms from their elements, in eV", "methods_and_checks": ["Plane-wave PAW DFT, with waves that fade out about a cutoff of 510 eV and end at 561, a shifted 2×2×1 k-mesh and 0.2 eV of Gaussian smearing, extrapolated to none. The meta-GGA r²SCAN relaxed all the atoms, and so did the screened hybrid HSE06 for a defect that was put over 3.5 Å into the oxide. The other values, with the meta-GGA LAK's and the GGA PBEsol's, are single points on r²SCAN's structures. Each functional's last run had a search for lower electronic states, and a free spin unless a note says otherwise. A hybrid gives the oxide the widest gap of these, and is the least suited to the metal. Against 10 measured barriers for electrons, in stacks with stoichiometric interfaces, HSE06 was 1.34 eV off on average (42% of their size), mostly too low. That failed our check, as it did no better between like cases than predicting no change. Against 8 measured barriers for electrons, in stacks with oxidised interfaces, HSE06 was 0.80 eV off on average (25% of their size), mostly too low. That failed our check, as it did no better between like cases than predicting no change. A defect's shift of the barrier had the measured sign in 9 of 9 cases in HSE06, as a median over sites, though 7 of those medians were under 0.1 eV. No formation energy or size of a shift was checked. The cell is neutral, so any charge on the defect comes from the electrodes, whose Fermi level sets it. Every value is for this cell's 8.8 × 10¹³ defects per cm², with no correction to a lone defect. Inside the oxide that density favours smaller charges, lowers a positive defect's levels and raises a negative one's. No value has vibrations or temperature. The site lies 3.0 Å from the electrode's outer plane at interface 1, where Al201 had four O."], "members": [{"member": "La", "note": "In r²SCAN the bonding also changed over 5 Å from the defect (5 bonds), which is particular to this model, and the bands' shifts include that dipole. Atoms there moved by up to 1.3 Å, so in another cell the energy could differ by half an eV or more.", "HSE06": 0.06, "LAK": 0.38, "r²SCAN": 0.14, "PBEsol": -0.09}, {"member": "Si", "HSE06": 1.23, "LAK": 1.42, "r²SCAN": 1.34, "PBEsol": 1.16}, {"member": "W", "note": "In r²SCAN O86 has left its site, 1.2 Å from the electrode's outer plane at interface 1, for a place 2.0 Å away and 1.6 Å from the electrode's outer plane at interface 1. So the values are of the defect together with that rearrangement. The barrier's shift is this form's, and not the defect's in general. In r²SCAN another form is 0.04 eV higher, and at this cell's density shifts it by +0.61 eV instead of +0.82.", "HSE06": 5.57, "LAK": 5.34, "r²SCAN": 5.42, "PBEsol": 4.99}], "agreement": {"margin": 0.05, "all methods": {"on_each_member's_sign": {"agree": 2, "disagree": 1}, "on_each_pair's_order": {"agree": 3, "disagree": 0}}, "LAK against HSE06": {"on_each_member's_sign": {"agree": 3, "disagree": 0}, "on_each_pair's_order": {"agree": 3, "disagree": 0}, "mean_difference": 0.0933, "mean_absolute_difference_as_percent_of_the_mean_size": 10.8, "mean_absolute_difference_in_changes_between_members_as_percent_of_their_mean_size": 10.0}, "r²SCAN against HSE06": {"on_each_member's_sign": {"agree": 3, "disagree": 0}, "on_each_pair's_order": {"agree": 3, "disagree": 0}, "mean_difference": 0.0133, "mean_absolute_difference_as_percent_of_the_mean_size": 5.0, "mean_absolute_difference_in_changes_between_members_as_percent_of_their_mean_size": 4.7}, "PBEsol against HSE06": {"on_each_member's_sign": {"agree": 2, "disagree": 1}, "on_each_pair's_order": {"agree": 3, "disagree": 0}, "mean_difference": -0.267, "mean_absolute_difference_as_percent_of_the_mean_size": 11.7, "mean_absolute_difference_in_changes_between_members_as_percent_of_their_mean_size": 9.3}}}, {"quantity": "the shift of the electron barrier at the nearer interface, in eV", "methods_and_checks": ["Plane-wave PAW DFT, with waves that fade out about a cutoff of 510 eV and end at 561, a shifted 2×2×1 k-mesh and 0.2 eV of Gaussian smearing, extrapolated to none. The meta-GGA r²SCAN relaxed all the atoms, and so did the screened hybrid HSE06 for a defect that was put over 3.5 Å into the oxide. The other values, with the meta-GGA LAK's and the GGA PBEsol's, are single points on r²SCAN's structures. Each functional's last run had a search for lower electronic states, and a free spin unless a note says otherwise. A hybrid gives the oxide the widest gap of these, and is the least suited to the metal. Against 10 measured barriers for electrons, in stacks with stoichiometric interfaces, HSE06 was 1.34 eV off on average (42% of their size), mostly too low. That failed our check, as it did no better between like cases than predicting no change. Against 8 measured barriers for electrons, in stacks with oxidised interfaces, HSE06 was 0.80 eV off on average (25% of their size), mostly too low. That failed our check, as it did no better between like cases than predicting no change. A defect's shift of the barrier had the measured sign in 9 of 9 cases in HSE06, as a median over sites, though 7 of those medians were under 0.1 eV. No formation energy or size of a shift was checked. The cell is neutral, so any charge on the defect comes from the electrodes, whose Fermi level sets it. Every value is for this cell's 8.8 × 10¹³ defects per cm², with no correction to a lone defect. Inside the oxide that density favours smaller charges, lowers a positive defect's levels and raises a negative one's. No value has vibrations or temperature. The site lies 3.0 Å from the electrode's outer plane at interface 1, where Al201 had four O."], "members": [{"member": "La", "note": "In r²SCAN the bonding also changed over 5 Å from the defect (5 bonds), which is particular to this model, and the bands' shifts include that dipole. Atoms there moved by up to 1.3 Å, so in another cell the energy could differ by half an eV or more.", "HSE06": 0.31, "LAK": 0.28, "r²SCAN": 0.27, "PBEsol": 0.25}, {"member": "Si", "HSE06": -0.21, "LAK": -0.2, "r²SCAN": -0.2, "PBEsol": -0.18}, {"member": "W", "note": "In r²SCAN O86 has left its site, 1.2 Å from the electrode's outer plane at interface 1, for a place 2.0 Å away and 1.6 Å from the electrode's outer plane at interface 1. So the values are of the defect together with that rearrangement. The barrier's shift is this form's, and not the defect's in general. In r²SCAN another form is 0.04 eV higher, and at this cell's density shifts it by +0.61 eV instead of +0.82.", "HSE06": 0.86, "LAK": 0.84, "r²SCAN": 0.82, "PBEsol": 0.75}], "agreement": {"margin": 0.02, "all methods": {"on_each_member's_sign": {"agree": 3, "disagree": 0}, "on_each_pair's_order": {"agree": 3, "disagree": 0}}, "LAK against HSE06": {"on_each_member's_sign": {"agree": 3, "disagree": 0}, "on_each_pair's_order": {"agree": 3, "disagree": 0}, "mean_difference": -0.0133, "mean_absolute_difference_as_percent_of_the_mean_size": 4.3, "mean_absolute_difference_in_changes_between_members_as_percent_of_their_mean_size": 3.7}, "r²SCAN against HSE06": {"on_each_member's_sign": {"agree": 3, "disagree": 0}, "on_each_pair's_order": {"agree": 3, "disagree": 0}, "mean_difference": -0.0233, "mean_absolute_difference_as_percent_of_the_mean_size": 6.5, "mean_absolute_difference_in_changes_between_members_as_percent_of_their_mean_size": 4.7}, "PBEsol against HSE06": {"on_each_member's_sign": {"agree": 3, "disagree": 0}, "on_each_pair's_order": {"agree": 3, "disagree": 0}, "mean_difference": -0.0467, "mean_absolute_difference_as_percent_of_the_mean_size": 14.5, "mean_absolute_difference_in_changes_between_members_as_percent_of_their_mean_size": 13.1}}}]}